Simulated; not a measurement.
{"formula": "Sr2PtP3", "space_group": "Fmmm", "property": "electric field gradients and quadrupole couplings", "method": {"name": "r²SCAN", "program": "dft", "known_error": "In our tests on 74 crystals, 83 quadrupole couplings of various elements lay typically 10% from the measured ones, and within 25% four times in five, though small ones can be far off."}, "notes": ["The gradients are for atoms at rest. Vzz is the tensor's principal value of largest size. A coupling is the size of eQVzz/h, for the isotope's tabulated quadrupole moment Q (Stone, IAEA, INDC(NDS)-0833, 2021). A site's number counts its element's sites in the structure's order.", "Spin–orbit coupling is left out, which can move the gradients at and beside Pt. In our tests it moved some heavy elements' by next to nothing, and Bi's in Bi₂Se₃ by over half."], "caution": "Some of these results are doubtful; see the notes after them.", "structure": {"cell": {"a": 8.785, "b": 8.943, "c": 13.67}, "sites": [["Sr", "8f", 0.25, 0.25, 0.25], ["Sr", "8g", 0.2356, 0, 0], ["Pt", "8i", 0, 0, 0.3261], ["P", "8i", 0, 0, 0.1581], ["P", "16m", 0, 0.2204, 0.42]], "relaxed_in": "r²SCAN", "starting_structure": "a calculated one from the Alexandria database"}, "values": {"sites": {"Sr1": {"Vzz_1e21_V_per_m2": -2.29, "asymmetry": 0.59, "Vzz_axis": "along a", "isotope": "87Sr", "quadrupole_coupling_size_MHz": 16.9, "highest_NQR_line_MHz": 2.74}, "Sr2": {"Vzz_1e21_V_per_m2": 6.36, "asymmetry": 0.11, "Vzz_axis": "along b", "isotope": "87Sr", "quadrupole_coupling_size_MHz": 46.9, "highest_NQR_line_MHz": 7.81}, "Pt": {"Vzz_1e21_V_per_m2": null}, "P1": {"Vzz_1e21_V_per_m2": 15.3, "asymmetry": 0.1}, "P2": {"Vzz_1e21_V_per_m2": -5.17, "asymmetry": 0.97}}}, "ground_state": {"method": "r²SCAN", "program": "dft", "energy_above_hull_meV_per_atom": 114, "magnetic_order": "none"}, "notes_on_the_results": {"notes": ["In 10²¹ V/m², Vzz comes out as −30.1 (asymmetry 0.93) at Pt. That isn't given as a value, since it's what is left of large parts that cancel, on which our codes have disagreed.", "At P1 and P2, a coarser mesh of k-points may change the gradient by up to a quarter, or by 0.04 × 10²¹ V/m² where it is small.", "Where the asymmetry is near 1, Vzz's sign and axis say little."]}, "run_times": {"this_property": ["r²SCAN single point with electric field gradients, 2 runs (12 atoms): 7 s (360 k-points) and 13 s (768 k-points) on 16 vCPUs (AMD EPYC)."]}}